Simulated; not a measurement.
{"formula": "SiC2N6H12F6", "space_group": "C2/m", "property": "relaxed structure and formation energy", "method": {"name": "r²SCAN+rVV10", "program": "dft", "known_error": "On molecular and organic crystals with hydrogen in our tests, none with a Hubbard U, it put 14 formation energies 0.1 eV per atom below their measured enthalpies, and made volumes 5% too small, on average. Its competing phases and elements may have used any of our builds. Put on one zero, their energies agreed within 0.13 meV per atom in nine of ten, but about one magnetic run in fifty ended in another state."}, "notes": ["The hull is built from a list of measured and predicted phases of these elements, in the same method. Most of those were relaxed by a learned potential and then loosely by DFT, which in a few left the potential's cell as it was.", "The formation energy leaves out zero-point energy, which matters with so much hydrogen, and in our tests those of compounds rich in N–H bonds lay 0.06 to 0.19 eV per atom below their measured enthalpies.", "The cohesive energy is relative to free atoms, and not to free molecules.", "A label such as N1 counts that element's sites, in the structure's order.", "Our list of phases has no other structure of this formula, so none was compared.", "In a crystal of molecules, the gap in r²SCAN+rVV10 was typically 35 to 45% narrower than by G₀W₀ in our tests."], "values": {"formation_energy_eV_per_atom": -1.197, "energy_above_hull_meV_per_atom": 0, "cohesive_energy_eV_per_atom": 4.25, "band_gap_eV": 5.65, "gap_is_direct": true, "least_direct_gap_eV": 5.65, "density_g_per_cm3": 1.82, "volume_Å3_per_atom": 8.88, "magnetic_order": "none", "dimensions_of_bonding": 0, "is_polar": false, "nearest_neighbours_Å": {"N–H": 1.01, "C–N": 1.33, "Si–F": 1.69}, "neighbours": {"Si": "6 F (2 at 1.69 and 4 at 1.70 Å) [SiF₆ octahedron]", "C": "3 N at 1.33 Å", "N1 and N2": "2 H at 1.01 Å (119° apart) and 1 C at 1.33 Å", "H1, H2 and H3": "1 N at 1.01 Å, facing 1 F at 1.84 to 1.87 Å (N–H···F 172 to 177°)", "F1 and F2": "1 Si at 1.69 to 1.70 Å"}, "lowest_mixture_of_other_formulas": [{"formula": "(NH4)2SiF6", "space_group": "P6_3mc", "share_of_atoms": 0.63, "formation_energy_eV_per_atom": -1.766, "structure_is_from": "the Materials Project"}, {"formula": "C3H6N6", "space_group": "P2_1/c", "share_of_atoms": 0.37, "formation_energy_eV_per_atom": -0.23}], "energy_above_that_mixture_meV_per_atom": 0}, "measured": ["Measured at an unlisted temperature: a = 12.600 Å, b = 7.258 Å, c = 6.162 Å and β = 114.49° (Waskowska, Acta Crystallographica C, 1997; COD 2005892). The relaxed volume is 6.5% smaller. In the measured cell, the relaxed fractional coordinates put every atom but H within 0.10 Å of its measured place, and every H within 0.20 Å. A measured place of H is often rough, above all where it was found with X-rays, which hardly see H and put it too near the atom that it is bonded to.", "Measured: volume 9.50 Å³/atom (293 K, diffraction)."], "structure": {"cell": {"a": 12.541, "b": 7.257, "c": 5.814, "beta": 114.97}, "sites": [["Si", "2a", 0, 0, 0], ["C", "4i", 0.2771, 0, 0.7273], ["N", "4i", 0.3817, 0, 0.7185], ["N", "8j", 0.2243, 0.1587, 0.7276], ["H", "8j", 0.0735, 0.3799, 0.2566], ["H", "8j", 0.1466, 0.159, 0.7421], ["H", "8j", 0.232, 0.2208, 0.2527], ["F", "4i", 0.1481, 0, 0.1678], ["F", "8j", 0.0131, 0.1656, 0.8073]], "relaxed_in": "r²SCAN+rVV10", "before_relaxation": {"source": "a measured one from the Crystallography Open Database", "space_group": "C2/m", "cell": {"a": 12.6, "b": 7.258, "c": 6.162, "beta": 114.49}, "sites": [["Si", "2a", 0, 0, 0], ["C", "4i", 0.2764, 0, 0.7308], ["N", "4i", 0.3808, 0, 0.7265], ["N", "8j", 0.2242, 0.1579, 0.7297], ["H", "8j", 0.0849, 0.3965, 0.2572], ["H", "8j", 0.1581, 0.1556, 0.7338], ["H", "8j", 0.2393, 0.2444, 0.2556], ["F", "4i", 0.145, 0, 0.163], ["F", "8j", 0.0162, 0.1644, 0.8234]]}}, "notes_on_the_results": {"notes": ["DFT reaches this structure both by itself and after a learned potential has taken the relaxation's first steps. No distortion of lower symmetry was looked for, except any that an order of spins or orbitals brings, so the crystal may be unstable against one.", "Its volume ends 6% smaller than in the measured structure from which it began. The calculation leaves out thermal and zero-point expansion.", "The strongest bonds, judged by their lengths, form separate CH₆N₃ and SiF₆ groups, and the shortest contact between those is H–F at 1.84 Å. Between atoms other than H it is N–F at 2.86 Å.", "The formation energy is relative to diamond Si, graphite, N₂ molecules, H₂ molecules and F₂ molecules.", "No moments survive from a start with parallel spins.", "The band gap is direct, at Γ."]}, "run_times": {"relaxation_and_ground_state": ["r²SCAN+rVV10 single point, 2 runs (27 atoms, 48 k-points, spin-polarised): 7 to 8 s each on 16 vCPUs (AMD EPYC).", "r²SCAN+rVV10 relaxation, 5 runs (27 atoms): from 7 s (48 k-points, 2 steps) to 15 s (48 k-points, 10 steps) on 16 vCPUs (AMD EPYC), summing to 57 s.", "r²SCAN+rVV10 single point with band energies, 2 runs (27 atoms, 48 k-points): 6 s (bands at 11 k-points) and 12 s (bands at 73 k-points) on 16 vCPUs (AMD EPYC).", "Together these used 24 vCPU-minutes."]}}